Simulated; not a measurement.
{"formula": "GdIrZn4", "space_group": "F-43m", "property": "relaxed structure and formation energy", "method": {"name": "r²SCAN", "program": "dft", "known_error": "On alloys and other crystals with few anions or none in our tests, it missed measured formation enthalpies by 0.05 eV per atom and volumes by 1.5% on average. Its competing phases and elements may have used any of our builds. Put on one zero, their energies agreed within 0.13 meV per atom in nine of ten, but about one magnetic run in fifty ended in another state."}, "notes": ["A learned potential took the relaxation's first steps, and DFT finished it. No distortion of lower symmetry was looked for, except any that an order of spins or orbitals brings, so the crystal may be unstable against one.", "The values with spin–orbit coupling rest on a further run, with no atom moved and the spins started along c. All the others leave it out.", "The hull is built from a list of measured and predicted phases of these elements, in the same method. Most of those were relaxed by a learned potential and then loosely by DFT, which in a few left the potential's cell as it was.", "In our tests the cohesive energies of 22 transition metals missed by 0.4 eV per atom on average, and a compound carries its elements' errors in proportion.", "The formation energy is relative to ferromagnetic hcp Gd, fcc Ir and hcp Zn.", "Our list of phases has no other structure of this formula, so none was compared.", "Its gap is called direct or indirect in the zone of the magnetic cell, which is twice as large as the crystal's primitive cell and folds its bands.", "In an intermetallic compound, boride, carbide or silicide of a transition metal, the gap in r²SCAN can be too wide as well as too narrow.", "r²SCAN can choose the wrong magnetic order, or give one to a crystal that really has none."], "values": {"formation_energy_eV_per_atom": -0.441, "energy_above_hull_meV_per_atom": 2, "cohesive_energy_eV_per_atom": 3.28, "band_gap_eV": 0.77, "gap_is_direct": false, "least_direct_gap_eV": 0.97, "density_g_per_cm3": 10.92, "volume_Å3_per_atom": 15.48, "magnetic_order": "antiferromagnetic", "kind_of_order_is_decided_in_this_method": true, "net_moment_μB_per_formula_unit": 0.0, "formation_energy_with_spin_orbit_eV_per_atom": -0.438, "band_gap_with_spin_orbit_eV": 0.81, "dimensions_of_bonding": 3, "is_polar": false, "nearest_neighbours_Å": {"Zn–Zn": 2.52, "Gd–Zn": 2.98, "Ir–Zn": 2.98}, "neighbours": {"Gd": "12 Zn at 2.98 Å and 4 Ir at 3.11 Å", "Ir": "12 Zn at 2.98 Å and 4 Gd at 3.11 Å", "Zn": "6 Zn (3 at 2.52 and 3 at 2.57 Å), 3 Ir at 2.98 Å and 3 Gd at 2.98 Å [icosahedron]"}, "lowest_mixture_of_other_formulas": [{"formula": "Gd2Zn17", "space_group": "R-3m", "share_of_atoms": 0.5, "formation_energy_eV_per_atom": -0.276, "structure_is_from": "the Materials Project"}, {"formula": "GdIr2Zn3", "space_group": "P6/mmm", "share_of_atoms": 0.316, "formation_energy_eV_per_atom": -0.556, "structure_is_by_analogy": true}, {"formula": "GdIrZn", "space_group": "Pnma", "share_of_atoms": 0.184, "formation_energy_eV_per_atom": -0.704, "structure_is_by_analogy": true}], "energy_above_that_mixture_meV_per_atom": 2}, "structure": {"cell": {"a": 7.189}, "sites": [["Gd", "4a", 0, 0, 0], ["Ir", "4c", 0.25, 0.25, 0.25], ["Zn", "16e", 0.6237, 0.6237, 0.6237]], "relaxed_in": "r²SCAN", "before_relaxation": {"source": "a calculated one from the Open Quantum Materials Database", "space_group": "F-43m", "cell": {"a": 7.242}, "sites": [["Gd", "4a", 0, 0, 0], ["Ir", "4c", 0.25, 0.25, 0.25], ["Zn", "16e", 0.6238, 0.6238, 0.6238]]}}, "notes_on_the_results": {"notes": ["The relaxed crystal is itself among the listed phases, one from OQMD."]}, "run_times": {"relaxation_and_ground_state": ["The learned potential PET-OMat, first guess at the structure, which DFT may not use (6 atoms): 13 s on 4 vCPUs (AMD EPYC).", "r²SCAN single point, 8 runs (spin-polarised): from 5 s (6 atoms, 5×5×5 k-mesh) to 32 s (12 atoms, 256 k-points) on 4 vCPUs, summing to 2.0 min.", "r²SCAN relaxation (6 atoms, 5×5×5 k-mesh, spin-polarised, 5 steps): 15 s on 4 vCPUs (Intel Xeon).", "r²SCAN single point with band energies, 2 runs (12 atoms, 256 k-points, spin-polarised): 22 s (bands at 28 k-points) and 26 s (bands at 89 k-points) on 16 vCPUs (Intel Xeon).", "r²SCAN single point with band energies (12 atoms, 64 k-points, bands at 11 k-points, spin-polarised): 21 s on 4 vCPUs (Intel Xeon).", "r²SCAN+SOC single point with band energies (12 atoms, 64 k-points, bands at 11 k-points): 33 s on 16 vCPUs (Intel Xeon).", "Together these used 33 vCPU-minutes."]}}